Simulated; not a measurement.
{"formula": "Rb2YZn3F12", "space_group": "R-3m", "property": "plasma frequency and Fermi velocity", "method": {"name": "r²SCAN", "program": "The DFT code and BoltzTraP2 26.3.1", "known_error": "In our tests on 28 metals, its plasma frequencies missed the measured ones by 13% in the median and were mostly too high, most of all in the magnets Fe and FeSn, at 1.7 and 2.6 times the measured."}, "notes": ["BoltzTraP2 interpolated the bands from 198 irreducible k-points. The sums over the Fermi surface are at 300 K, without spin–orbit coupling. The plasma frequency is Drude's, unscreened. All electrons are taken to have one mean free path λ, which isn't calculated. Correlations that make electrons heavier are left out."], "caution": "Some of these results are doubtful; see the notes after them.", "structure": {"cell": {"a": 7.333, "c": 18.651}, "sites": [["Rb", "6c", 0, 0, 0.3865], ["Y", "3a", 0, 0, 0], ["Zn", "9d", 0.5, 0, 0.5], ["F", "18h", 0.1298, 0.8702, 0.1743], ["F", "18h", 0.149, 0.851, 0.9421]], "relaxed_in": "r²SCAN", "starting_structure": "a calculated one from the Alexandria database"}, "values": {"plasma_frequency_eV": 1.37, "rms_fermi_velocity_1e5_m_per_s": 2.47, "resistivity_times_mean_free_path_1e-16_ohm_m2": 66.0, "lowest_plasma_frequency_eV": 0.08, "highest_plasma_frequency_eV": 1.68, "resistivity_times_mean_free_path_along_best_axis_1e-16_ohm_m2": 44.0, "resistivity_times_mean_free_path_along_worst_axis_1e-16_ohm_m2": null}, "ground_state": {"method": "r²SCAN", "program": "dft", "energy_above_hull_meV_per_atom": 46, "magnetic_order": "none"}, "notes_on_the_results": {"notes": ["The plasma frequency is 1.68 eV in the ab plane and 0.08 along c, with a root mean square of 1.37. On their own k-mesh, these sums have 0.19 states per eV and atom at the Fermi level.", "The resistivity times λ is 44.0 × 10⁻¹⁶ Ω m² in the ab plane and 14000 along c, with a harmonic mean of 66.0. A product of over 999 isn't given as a value, since it is only rough, and the k-mesh's noise can make it far too low.", "A plasma frequency under 0.2 eV may be mostly the k-mesh's noise.", "The remaining notes are on the crystal's structure and ground state.", "The ground state's Fermi level lies about 0.5 eV below a gap of about 5.3 eV, with 1 hole between them for every 18 atoms.", "By the formula's charges, its anions' p bands have holes, which r²SCAN tends to spread too far. A real crystal would probably trap those, on single anions or between two, and so have a gap."]}, "run_times": {"this_property": ["r²SCAN single point with band energies, 5 runs (18 atoms, 196 k-points): from 18 s (bands at 85 k-points) to 32 s (bands at 198 k-points) on 16 vCPUs, summing to 2.2 min.", "BoltzTraP2, band interpolation and Boltzmann transport, 3 runs (18 atoms, 3 bands): from 2 s (40 irreducible k-points) to 4 s (198 irreducible k-points) on 4 vCPUs (AMD EPYC), summing to 8 s.", "Together these used 36 vCPU-minutes."]}}